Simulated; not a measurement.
{"formula": "SmPd2Al3", "space_group": "P6/mmm", "property": "phonon-limited electrical resistivity", "method": {"name": "Harmonic phonons and their coupling to the electrons by linear response in r²SCAN, without spin–orbit coupling, and then the Boltzmann equation, whose result our own script scales to the converged plasma energy", "program": "our DFT code", "known_error": "In our tests it gave 0.35 to 1.6 times the measured resistivities of 37 compounds, and typically 0.85 times, but no crystal in those tests has 4f moments."}, "notes": ["The mesh of phonons stands for a supercell 13 Å wide. The electrons' smearing of 0.4 eV, with which the phonons were calculated, can hide a weak charge-density wave. For the sums over the Fermi surface, the phonons and their coupling were interpolated onto a much denser mesh.", "The resistivity that is given without an axis is the inverse of the conductivity's mean over directions, the mean free path is a mean too, and the plasma energy a root mean square.", "The 4f moments of Sm, which would scatter the carriers too, are left out.", "In our tests on 20 superconductors, λ in r²SCAN was typically 1.5 times the value inferred from experiment.", "The remaining notes are on the crystal's structure and ground state.", "Sm is calculated as trivalent, with its 4f electrons held in the core, so their moment and levels are left out. Its PAW file is pslibrary's, regenerated with an added f projector that was set by agreement with VASP."], "structure": {"cell": {"a": 5.409, "c": 4.213}, "sites": [["Sm", "1a", 0, 0, 0], ["Pd", "2c", "1/3", "2/3", 0], ["Al", "3g", 0.5, 0, 0.5]], "relaxed_in": "r²SCAN", "starting_structure": "a measured one from the Crystallography Open Database"}, "values": {"resistivity_300K_microohm_cm": 15, "resistivity_by_axis_300K_microohm_cm": {"a": 17, "c": 12}, "resistivity_rise_300K_percent_per_K": 0.36, "resistivity_77K_microohm_cm": 2.4, "resistivity_of_8nm_wire_along_best_of_three_axes_300K_microohm_cm": 24, "current_weighted_mean_free_path_300K_nm": 10, "drude_lifetime_300K_fs": 11, "electronic_thermal_conductivity_by_wiedemann_franz_300K_W_per_m_K": 49, "plasma_energy_eV": 5.5, "plasma_energy_by_axis_eV": {"a": 5.5, "c": 5.4}, "root_mean_square_fermi_speed_1e6_m_per_s": 0.72, "states_of_both_spins_at_fermi_level_per_eV_per_atom": 0.39, "electron_phonon_coupling_lambda": 0.42, "transport_electron_phonon_coupling": 0.42, "phonon_energy_below_which_half_of_the_transport_coupling_lies_meV": 14, "phonon_energy_below_which_half_of_the_resistivity_at_77K_lies_meV": 13}, "ground_state": {"method": "r²SCAN", "program": "our DFT code", "energy_above_hull_meV_per_atom": 0, "magnetic_order_without_4f_moments": "none"}, "notes_on_the_results": {"notes": ["In μΩ cm, the resistivity is 1207 times the transport coupling, λ_tr, over the square of the plasma energy in eV, times 0.95 for how fully 300 K excites the phonons, and times 0.95 for the rest: the current favours the states that scatter least, and the bands change within kT of the Fermi level. The rise with temperature and the value at 77 K are by Ziman's formula, which at 77 K lay 10 to 80% above the full Boltzmann equation in our tests.", "The wire is a square one along c, the best of three directions at right angles, whose walls scatter every electron diffusely. Wires in other directions may differ: in our two tests on cubic metals, they gave up to 7% more in NiAl, and about twice as much in ReO₃.", "The mean free path isn't scaled to the converged plasma energy, and its convergence with the mesh for the Fermi surface wasn't checked. With an eighth of the points on the mesh for the Fermi surface, the resistivity comes out 1% lower, and the wire's differs by under 1%. The full mesh's density of states is within 3% of the converged one. The phonons' own mesh wasn't refined. The phonons were calculated directly at none of the wavevectors that would double the primitive cell, so an instability there could be missed."]}, "run_times": {"this_property": ["Our DFT code, r²SCAN single point, 2 runs (6 atoms): 2 s (150 k-points) and 5 s (972 k-points) on 4 vCPUs (AMD EPYC 9R45).", "Our DFT code, r²SCAN relaxation (6 atoms, 441 k-points, 4 steps): 7 s on 4 vCPUs (AMD EPYC 9R45).", "Our DFT code, r²SCAN DFPT electron–phonon coupling with its ground state, Boltzmann resistivity and Eliashberg equations (6 atoms, 9×9×9 k-mesh, 3×3×3 q-mesh, 20×20×20 fine k- and q-mesh): 3.0 min on 60 vCPUs (AMD EPYC).", "Together these used 3.0 vCPU-hours."]}}